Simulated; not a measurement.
{"formula": "Y4RuAg", "space_group": "F-43m", "property": "orbital make-up of the electronic states", "method": {"name": "r²SCAN, with Löwdin's projections of the states", "program": "our DFT code", "known_error": "In our tests on 61 crystals, our DFT code and VASP agreed within 0.05 eV on a centre and 1 point on a share nine times in ten, but another choice of orbitals often changes a share by 10 to 60% of itself, and typically moves a centre by 0.1 eV, or by 0.3 for an early metal's d and 0.7 for a metal's p."}, "notes": ["Our DFT code projects the states on free atoms' orbitals, made orthogonal by Löwdin's method, and our own script averages over energy, so counts and shares are approximate.", "A shell's centre is the mean energy of the middle 80% of its filled states, over all its element's atoms, and its marks are the means around their 10% and 90% points. Its count includes its share of the bonds, so a formally empty shell has one too.", "Energies are from the Fermi level, and states are counted down to −12 eV, or −17 for Y 4d. A shell may have gaps between its marks, so its centre is a mean and needn't be a level. Weight in a distant band can pull a mark far out, and the centre too.", "Densities of states are of both spins, and are converged to about 5%, except beside narrow peaks and in dips. Those at the Fermi level are averaged over about 0.1 eV, so beside a steep edge they take in its tail.", "The rest of the states lies in shells that aren't named, such as most elements' outer s, or in no orbital, as between the atoms. Most metals' empty p shells aren't projected on, so their neighbours' counts and shares take in part of that weight.", "The d shell of Y is wide enough to take in part of the neighbours' states, so its weight in the filled states and at the Fermi level can be too high."], "structure": {"cell": {"a": 13.502}, "sites": [["Y", "16e", 0.0989, 0.0989, 0.0989], ["Y", "24f", 0.3111, 0, 0], ["Y", "24g", 0.5611, 0.25, 0.25], ["Ru", "16e", 0.8899, 0.8899, 0.8899], ["Ag", "16e", 0.3305, 0.3305, 0.3305]], "relaxed_in": "r²SCAN", "starting_structure": "a calculated one from the Alexandria database"}, "values": {"filled_shells": {"Y 4d": {"electrons_per_atom": 2.0, "centre_eV": -1.48, "lower_mark_eV": -3.1, "upper_mark_eV": -0.2}, "Ru 4d": {"electrons_per_atom": 7.6, "centre_eV": -2.0, "lower_mark_eV": -2.7, "upper_mark_eV": -1.0}, "Ag 4d": {"electrons_per_atom": 9.8, "centre_eV": -4.87, "lower_mark_eV": -5.3, "upper_mark_eV": -4.4}}, "states_at_the_fermi_level_per_eV_per_atom": 1.26, "mean_states_per_eV_per_atom_in_ranges_from_the_fermi_level": {"−1.5 to 0 eV": 0.8, "−0.3 to 0 eV": 0.95, "0 to 0.3 eV": 1.01, "0 to 1.5 eV": 0.99}, "shares_at_the_fermi_level_percent": {"Y 4d": 77, "Ru 4d": 6, "Ag 4d": 1, "the rest": 16}, "states_at_the_fermi_level_per_eV_per_atom_of_its_element": {"Y 4d": 1.45, "Ru 4d": 0.45, "Ag 4d": 0.064}}, "ground_state": {"method": "r²SCAN", "program": "our DFT code", "energy_above_hull_meV_per_atom": 30, "magnetic_order": "none"}, "notes_on_the_results": {"notes": ["Within 1.5 eV of the Fermi level the density of states, per eV and atom and averaged over about 0.1 eV, is highest (1.36) at +1.00 eV. Within 1.5 eV of the Fermi level it is lowest (0.31) at −0.75 eV."]}, "run_times": {"this_property": ["Our DFT code, r²SCAN single point with density of states (24 atoms, 5×5×5 k-mesh, 9×9×9 k-mesh for the density of states): 97 s on 16 vCPUs (Intel Xeon)."]}}